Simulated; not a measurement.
{"fragment": "MoBr3", "formula": "MoBr3", "face": "Mo(111)", "about": "Part of a network of reactions for the thermal atomic layer deposition of Mo on itself. The slab was cut from the crystal at rev-vdW-DF2's lattice (a = 3.149 Å), and is 9.7 Å thick, with its lowest 50% of atoms held. In rev-vdW-DF2 its surface energy is 8% above that of the lowest face that was tried, (110). In rev-vdW-DF2's tests of this slab with Cl, CO and an adatom, a finer k-mesh than the energies' moved an energy of adsorption by up to 0.03 eV (1.5%), a wider cell (where the site was the same) by 0.010 eV (0.6%), and more held layers by 0.06 eV (3.7%), where the percentages are of those energies' mean size.", "method": "Plane-wave PAW DFT. rev-vdW-DF2 made the structures and vibrations, from starts that learned potentials proposed, and r²SCAN+rVV10, optB88-vdW and RPBE are single points on those structures. optB88-vdW is close kin to rev-vdW-DF2, so their agreement shows little, and RPBE has no dispersion, so it binds large fragments too weakly. A star marks what is adsorbed. Each fragment is alone in its cell on a clean face, where a film that grows is crowded and rough. Energies are electronic, with no zero-point energy unless they say so. The slab is Mo84, with its lowest 42 atoms held, in a cell of 1.20 nm² by 25 Å, with a dipole correction. Its k-mesh is 2×2 shifted for structures and 3×3 shifted for energies, which are extrapolated from a Gaussian smearing of 0.2 eV. Each energy had a search for lower electronic states. rev-vdW-DF2's also tested for a magnet, and the other methods have spin only where it found one. Free molecules and solids were relaxed in rev-vdW-DF2 too, in cells and meshes of their own, and each method has one cutoff for them and the slab. Atoms count as bonded within 1.22 times the sum of their covalent radii plus 0.1 Å, and hollows of different stacking aren't told apart. Wavenumbers are with the slab held still, so by the reduced mass the stretch of a bond to one of its atoms is too low, by up to about half where that atom is much the lighter.", "search": "The learned potential PET-MAD relaxed 112 starts, which were made by docking it at random sites. It then tried 64 changes to the lowest. Another learned potential relaxed 144 more starts. DFT relaxed 4 of the proposed structures.", "known_errors": ["Against 9 binding energies of H, O and small molecules on Ru, Rh and Ir, derived from measurements, the mean absolute error was 0.33 eV (29% of the mean size) in rev-vdW-DF2, 0.49 (43%) in r²SCAN+rVV10, 0.33 (29%) in optB88-vdW and 0.29 (25%) in RPBE. In rev-vdW-DF2, all of them were too strong. RPBE's error is mostly that of NH₃ and two alkanes, which it binds too weakly or not at all. In rev-vdW-DF2, 7 differences between them of over 0.2 eV (0.61 on average) were 25% off, and 100% had the right sign. So rev-vdW-DF2 missed our pass mark (0.2 eV and 25%, with differences under 50% off and 85% right in sign). Trends between faces are barely tested. No measured case had a halogen, a precursor or a large ligand, or was on Mo or a compound.", "In all 26 whole reactions that were checked against tabulated enthalpies (of metal halides, carbonyls and RuO₄), all four methods put the way from the gaseous precursor to the film too far uphill, by a mean 1.6 to 1.9 eV a molecule (47% to 57% of the mean size). Their spread doesn't show this error, and how it's shared among the steps is unknown.", "A random 75 early fragments were searched again, about three times as hard and from another seed. In rev-vdW-DF2 that found a state over 0.1 eV lower (3% of a mean formation energy) in 6 of them, by at most 0.8 eV. The larger ones among them had had about 50 to 65 starts on PET-MAD, where later ones have 112."], "first_starts_that_became_something_else_on_PET-MAD": {"MoBr2* + Br*": 55, "MoBr* + 2 Br*": 24, "Mo* + 3 Br*": 1}, "adsorption_energy_eV": {"reaction": "MoBr3(g) → MoBr3*", "unpaired_electrons_in_the_gas": 3, "rev-vdW-DF2": -7.55, "r²SCAN+rVV10": -7.74, "optB88-vdW": -7.34, "RPBE": -5.61, "range": "2.13 eV, 30% of their mean size (0.40 eV without RPBE)", "signs": "agree"}, "formation_energy_eV": {"reaction": "Mo(solid) + 3 HBr(g) → MoBr3* + 1.5 H2(g)", "rev-vdW-DF2": -6.67, "r²SCAN+rVV10": -7.3, "optB88-vdW": -6.76, "RPBE": -5.26, "range": "2.04 eV, 31% of their mean size (0.63 eV without RPBE)", "signs": "agree"}, "desorption": {"about": "Whole, by detailed balance with an ideal gas, assuming that every collision sticks with no barrier, on 15 sites a nm². It may react sooner. The adsorbate's atoms vibrate harmonically on a rigid slab, with imaginary modes and those under 50 cm⁻¹ raised to that, which understates the entropy of what is loosely bound.", "°C": [200, 300, 400], "rev-vdW-DF2_zero_point_change_on_adsorbing_eV": 0.02, "free_energy_of_adsorption_at_10_Pa_eV": {"rev-vdW-DF2": [-6.08, -5.79, -5.51], "r²SCAN+rVV10": [-6.28, -5.98, -5.7], "optB88-vdW": [-5.87, -5.58, -5.29], "RPBE": [-4.15, -3.86, -3.57]}, "log10_rate_constant_per_s": {"rev-vdW-DF2": [-61.2, -47.3, -37.7], "r²SCAN+rVV10": [-63.2, -49.0, -39.1], "optB88-vdW": [-58.9, -45.5, -36.1], "RPBE": [-40.5, -30.3, -23.2], "range": [22.7, 18.7, 15.9], "range_without_RPBE": [4.3, 3.5, 3.0]}}, "in_rev-vdW-DF2": {"bonded": "Mo to 7 Mo; Br to 2 Mo (×3)", "bonds_to_the_slab_Å": {"Mo1–Mo(s)": [2.42, 2.76, 2.77, 2.77, 2.97, 2.98, 2.98], "Br2–Mo(s)": [2.71, 2.73], "Br3–Mo(s)": [2.72, 2.73], "Br4–Mo(s)": [2.71, 2.74]}, "own_bonds_Å": {"Mo1–Br2": 2.78, "Mo1–Br3": 2.78, "Mo1–Br4": 2.78}, "bader_charge_e": -1.33, "bader_charges_e": {"Mo1": 0.28, "Br2": -0.54, "Br3": -0.54, "Br4": -0.54}, "work_function_eV": {"clean": 4.27, "with_it": 4.27}, "d_band_centre_of_the_bonded_atoms_when_clean_eV": -0.17, "largest_move_of_a_slab_atom_Å": 0.15, "wavenumbers_cm-1": "57 57 71 72 73 73 128 129 140 163 163 224", "poses_and_their_eV_above_it_on_the_structures_mesh": [["Mo to 7 Mo; Br to 2 Mo (×3)", 0.0], ["Mo to 7 Mo; Br to 2 Mo (×3)", 0.07], ["Mo to 7 Mo; Br to 1 Mo (×3)", 0.13]], "structure_Å": "Mo1 0.00 0.00 0.84; Br2 1.08 2.29 1.98; Br3 -2.52 -0.21 1.98; Br4 1.45 -2.07 1.99; Mo(s) 0.00 0.00 -1.58; Mo(s) -2.53 0.51 -0.65; Mo(s) 0.81 -2.44 -0.65; Mo(s) 1.71 1.92 -0.65; Mo(s) -0.87 2.52 0.11; Mo(s) 2.62 -0.50 0.11; Mo(s) -1.75 -2.01 0.11"}, "doubts": ["Some of these results are doubtful; see the notes after them."], "notes_on_the_results": {"doubts": ["In DFT 1 of its 4 starts didn't stay whole, and the lowest of those became MoBr2* + Br*, so this minimum may be a high and short-lived one, whose energy is no guide to how strongly the face binds it."]}, "run_times": ["a search for a fragment's poses with the learned potential PET-MAD (88 atoms): 533 s on 16 vCPUs (Intel Xeon).", "relaxations with a learned potential, and not DFT (88 atoms): 21 s on one shared H100.", "rev-vdW-DF2 relaxation of a slab, 5 runs (84 to 88 atoms): 71 to 575 s each on 16 vCPUs (AMD EPYC, Intel Xeon).", "rev-vdW-DF2 single point on a slab, with a search for lower electronic states, 3 runs (84 to 88 atoms): 55 to 929 s each on 16 vCPUs (AMD EPYC, Intel Xeon).", "r²SCAN+rVV10 single point on a slab, with a search for lower electronic states, 2 runs (84 to 88 atoms): 183 to 249 s each on 16 vCPUs (AMD EPYC, Intel Xeon).", "optB88-vdW single point on a slab, with a search for lower electronic states, 2 runs (84 to 88 atoms): 81 to 97 s each on 16 vCPUs (AMD EPYC, Intel Xeon).", "RPBE single point on a slab, with a search for lower electronic states, 2 runs (84 to 88 atoms): 140 to 168 s each on 16 vCPUs (Intel Xeon).", "rev-vdW-DF2 force constants of an adsorbate by finite differences in the DFT code (88 atoms): 755 s on 16 vCPUs (Intel Xeon)."]}